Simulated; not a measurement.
{"formula": "HfV4Mn5", "space_group": "P4/mmm", "property": "Bader charges", "method": {"name": "r²SCAN, with Bader's analysis of the density", "program": "our DFT code", "known_error": "In our tests on over 100 crystals, our DFT code's and VASP's mean charges of an element differed by 0.01 e in the median, and by about 0.3 e at most, in perchlorates, where our DFT code's match a calculation with all the electrons."}, "notes": ["Sites are numbered by element in the order of the structure's list, and are given only where an element's atoms differ by 0.05 e or more.", "A Bader charge is not an oxidation state: in a salt it's usually smaller, and in an alloy it also counts how the atoms share the space.", "Our own script averages the atoms' charges, and gives any maximum of the density on a bond between two like atoms of a non-metal or metalloid to those atoms.", "Electrons between the atoms, as in an electride, count as an atom's unless the density has a maximum there.", "The values leave out spin–orbit coupling.", "The remaining notes are on the crystal's structure and ground state.", "r²SCAN can give a metal moments that are too large, or that the real one lacks, and can choose the wrong order.", "r²SCAN's large moments on V or Mn made several metals' volumes over 5% too large in our tests."], "values": {"mean_charges_e": {"Hf": 0.84, "V": 0.55, "Mn": -0.61}, "charges_of_unlike_sites_e": {"Mn1": -0.57, "Mn2": -0.69, "Mn3": -0.55}, "mean_basin_volumes_Å3": {"Hf": 16.7, "V": 12.0, "Mn": 15.6}}, "structure": {"cell": {"a": 3.015, "c": 15.697}, "sites": [["Hf", "1a", 0, 0, 0], ["V", "2g", 0, 0, 0.2135], ["V", "2g", 0, 0, 0.4049], ["Mn", "1d", 0.5, 0.5, 0.5], ["Mn", "2h", 0.5, 0.5, 0.1248], ["Mn", "2h", 0.5, 0.5, 0.3111]], "relaxed_in": "r²SCAN", "starting_structure": "a calculated one from the Alexandria database"}, "ground_state": {"method": "r²SCAN", "program": "our DFT code", "energy_above_hull_meV_per_atom": 28, "magnetic_order": "ferrimagnetic"}, "run_times": {"this_property": ["Our DFT code, r²SCAN single point with Bader charges (10 atoms, 676 k-points, spin-polarised): 50 s on 16 vCPUs (Intel Xeon)."]}}